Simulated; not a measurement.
{"formula": "FeGaRuO6", "space_group": "P-31c", "property": "phonon spectrum", "method": {"name": "harmonic phonons by finite displacements in r²SCAN+U", "program": "The DFT code for the forces and phonopy 4.13 for the interpolation, with our own scripts for the force constants and sums", "known_error": "In our tests on crystals that r²SCAN makes magnetic metals, the highest optical frequency at Γ, without any longitudinal shift, was typically 4% from the measured one and at worst 19% (12 crystals), but it gave a stable ferromagnet (hcp Co) a large imaginary mode in two programs."}, "notes": ["The force constants are from frozen waves at 4 distinct wavevectors, on a superlattice that is at least 9 Å across.", "The electrons are smeared by 0.15 eV, which weakens any anomaly that comes from the Fermi surface.", "On a superlattice under 10 Å across the displacements may be off by 5% or more, since it has few of the long waves on which they rest.", "The sums over the modes are given whether or not the crystal survives to each temperature, and leave out anharmonicity, thermal expansion, the electrons' part and the spins' part.", "The forces are those of its calculated ferrimagnetic order at 0 K.", "The k-points can move a metal's low modes far: in our tests a denser mesh raised one by half in one metal, and made a large imaginary one real in another.", "An instability that the Fermi surface causes between the calculated wavevectors could be missed, as could a weak one to a uniform strain.", "The Debye temperature is that of a Debye spectrum with the same mean frequency, and can lie far from the usual one, which rests on the sound waves.", "The dispersion's lines are in the reciprocal axes of the conventional cell, and run from Γ up to the wave that doubles the primitive cell. A point with * is interpolated, which is least sure for the lowest branches, and can make a real mode imaginary. On a superlattice under 10 Å across, a low mode with * can be off by half or more, as one was in our test of HfVGe.", "The remaining notes are on the crystal's structure and ground state.", "r²SCAN+U can choose the wrong magnetic order, or give one to a crystal that really has none."], "caution": "Some of these results are doubtful; see the notes after them.", "structure": {"cell": {"a": 4.961, "c": 8.637}, "sites": [["Fe", "2b", 0, 0, 0], ["Ga", "2c", "1/3", "2/3", 0.25], ["Ru", "2d", "2/3", "1/3", 0.25], ["O", "12i", 0.0078, 0.3479, 0.6286]], "relaxed_in": "r²SCAN+U (U = 2.5 eV on Fe)", "starting_structure": "a calculated one from the Alexandria database"}, "values": {"has_imaginary_modes": false, "highest_frequency_cm-1": 715, "optical_frequencies_at_gamma_cm-1": [117, 118, 118, 118, 172, 172, 177, 192, 204, 204, 207, 246, 246, 262, 262, 284, 284, 295, 295, 328, 329, 329, 338, 338, 352, 396, 420, 420, 432, 434, 434, 458, 475, 475, 493, 502, 502, 532, 532, 542, 554, 554, 562, 579, 579, 587, 610, 610, 622, 697, 715], "frequencies_at_zone_boundary_cm-1": {"A": [74, 74, 74, 74, 114, 114, 120, 120, 196, 196, 196, 196, 207, 207, 249, 249, 249, 249, 290, 290, 290, 290, 334, 334, 334, 334, 340, 340, 416, 416, 423, 423, 423, 423, 482, 482, 492, 492, 492, 492, 538, 538, 538, 538, 548, 548, 598, 598, 598, 598, 602, 602, 708, 708], "M": [97, 110, 118, 121, 134, 144, 148, 162, 168, 183, 187, 199, 222, 223, 239, 244, 250, 258, 279, 285, 290, 291, 303, 312, 329, 333, 345, 352, 391, 401, 412, 429, 429, 447, 468, 471, 481, 485, 490, 493, 522, 537, 548, 549, 570, 576, 578, 578, 597, 598, 602, 644, 682, 698], "L": [113, 113, 121, 121, 124, 124, 164, 164, 178, 178, 188, 188, 217, 217, 243, 243, 253, 253, 282, 282, 297, 297, 304, 304, 336, 336, 342, 342, 394, 394, 418, 418, 439, 439, 474, 474, 484, 484, 496, 496, 524, 524, 548, 548, 561, 561, 579, 579, 602, 602, 628, 628, 690, 690]}, "dispersion_cm-1": {"(ζ, 0, 0)": {"ζ = 0": [0, 0, 0, 117, 117, 117, 118, 172, 172, 177, 192, 204, 204, 207, 246, 246, 262, 262, 284, 284, 295, 295, 328, 329, 329, 338, 338, 352, 396, 420, 420, 432, 434, 434, 458, 475, 475, 493, 502, 502, 532, 532, 542, 554, 554, 562, 579, 579, 587, 610, 610, 622, 697, 715], "ζ = 1/4*": [74, 76, 115, 122, 123, 127, 139, 142, 178, 186, 188, 201, 205, 208, 236, 238, 256, 256, 289, 291, 296, 298, 313, 325, 340, 341, 343, 345, 386, 408, 425, 429, 433, 441, 456, 471, 479, 482, 494, 501, 525, 536, 549, 552, 557, 568, 581, 587, 595, 602, 615, 619, 687, 709], "ζ = 1/2": [97, 110, 118, 121, 134, 144, 148, 162, 168, 183, 187, 199, 222, 223, 239, 244, 250, 258, 279, 285, 290, 291, 303, 312, 329, 333, 345, 352, 391, 401, 412, 429, 429, 447, 468, 471, 481, 485, 490, 493, 522, 537, 548, 549, 570, 576, 578, 578, 597, 598, 602, 644, 682, 698]}, "(ζ, ζ, 0)": {"ζ = 0": [0, 0, 0, 117, 117, 117, 118, 172, 172, 177, 192, 204, 204, 207, 246, 246, 262, 262, 284, 284, 295, 295, 328, 329, 329, 338, 338, 352, 396, 420, 420, 432, 434, 434, 458, 475, 475, 493, 502, 502, 532, 532, 542, 554, 554, 562, 579, 579, 587, 610, 610, 622, 697, 715], "ζ = 1/3*": [110, 113, 113, 119, 136, 136, 153, 153, 172, 187, 204, 204, 210, 210, 238, 238, 252, 268, 280, 280, 299, 302, 302, 302, 323, 323, 345, 345, 389, 408, 417, 432, 432, 444, 470, 475, 476, 476, 496, 496, 525, 525, 553, 554, 559, 559, 579, 579, 599, 599, 633, 633, 683, 694], "ζ = 1/2": [97, 110, 118, 121, 134, 144, 148, 162, 168, 183, 187, 199, 222, 223, 239, 244, 250, 258, 279, 285, 290, 291, 303, 312, 329, 333, 345, 352, 391, 401, 412, 429, 429, 447, 468, 471, 481, 485, 490, 493, 522, 537, 548, 549, 570, 576, 578, 578, 597, 598, 602, 644, 682, 698]}, "(0, 0, ζ)": {"ζ = 0": [0, 0, 0, 117, 117, 117, 118, 172, 172, 177, 192, 204, 204, 207, 246, 246, 262, 262, 284, 284, 295, 295, 328, 329, 329, 338, 338, 352, 396, 420, 420, 432, 434, 434, 458, 475, 475, 493, 502, 502, 532, 532, 542, 554, 554, 562, 579, 579, 587, 610, 610, 622, 697, 715], "ζ = 1/4*": [38, 38, 61, 103, 103, 118, 119, 155, 181, 181, 201, 203, 203, 207, 245, 245, 258, 258, 286, 286, 293, 293, 331, 331, 332, 337, 337, 348, 403, 421, 421, 428, 430, 430, 466, 481, 481, 491, 500, 500, 533, 533, 543, 547, 547, 557, 586, 586, 591, 607, 607, 615, 700, 713], "ζ = 1/2": [74, 74, 74, 74, 114, 114, 120, 120, 196, 196, 196, 196, 207, 207, 249, 249, 249, 249, 290, 290, 290, 290, 334, 334, 334, 334, 340, 340, 416, 416, 423, 423, 423, 423, 482, 482, 492, 492, 492, 492, 538, 538, 538, 538, 548, 548, 598, 598, 598, 598, 602, 602, 708, 708]}}, "density_of_states": {"bin_width_cm-1": 40, "percent_of_modes": [0, 1, 6, 6, 8, 6, 7, 9, 8, 2, 7, 7, 6, 9, 8, 5, 0, 3]}, "mean_frequency_cm-1": 370, "mean_frequency_by_element_cm-1": {"Fe": 195, "Ga": 212, "Ru": 261, "O": 443}, "debye_temperature_of_the_mean_frequency_K": 709, "widest_gap_cm-1": 33, "branch_groups": [{"branches": 28, "range_cm-1": [0, 352], "kinetic_energy_percent": {"O": 42, "Fe": 21, "Ga": 20, "Ru": 17}}, {"branches": 6, "range_cm-1": [385, 448], "kinetic_energy_percent": {"O": 94}}, {"branches": 6, "range_cm-1": [456, 509], "kinetic_energy_percent": {"O": 90}}, {"branches": 12, "range_cm-1": [520, 644], "kinetic_energy_percent": {"O": 94}}, {"branches": 2, "range_cm-1": [670, 715], "kinetic_energy_percent": {"O": 94}}], "zero_point_energy_meV_per_atom": 68.7, "vibrational_free_energy_meV_per_atom": {"50 K": 69, "100 K": 68, "200 K": 60, "298 K": 46, "600 K": -34, "1000 K": -195}, "vibrational_entropy_J_per_K_mol_atoms": {"50 K": 0.7, "100 K": 3.5, "200 K": 10.7, "298 K": 17.4, "600 K": 32.3, "1000 K": 44.4}, "isochoric_heat_capacity_J_per_K_mol_atoms": {"50 K": 2.0, "100 K": 6.6, "200 K": 14.5, "298 K": 18.8, "600 K": 23.1, "1000 K": 24.2}, "isochoric_specific_heat_at_298_K_J_per_g_K": 0.526, "mean_on_site_force_constant_N_per_m": {"Fe": 140, "Ga": 239, "Ru": 551, "O": 205}, "rms_displacement_along_one_axis_at_298_K_Å": {"Fe": 0.071, "Ga": 0.069, "Ru": 0.056, "O": 0.072}, "rms_displacement_along_one_axis_at_0_K_Å": {"Fe": 0.042, "Ga": 0.038, "Ru": 0.03, "O": 0.053}, "rms_displacement_by_axis_at_298_K_Å": {"Fe": {"c": 0.071, "perpendicular to c": 0.071}, "Ga": {"c": 0.082, "perpendicular to c": 0.062}, "Ru": {"c": 0.062, "perpendicular to c": 0.053}, "O": {"c": 0.074, "perpendicular to c": 0.071}}}, "ground_state": {"method": "r²SCAN+U", "program": "dft", "energy_above_hull_meV_per_atom": 100, "magnetic_order": "ferrimagnetic"}, "notes_on_the_results": {"notes": ["The zone's boundary is listed only where a wave doubles the cell. The softest mode there has 32% of its kinetic energy on Ru, 28% on O, 25% on Ga and 15% on Fe, and moves the atoms mostly perpendicular to c.", "It's calculated as a metal, without LO–TO splitting, so if the real crystal has a gap, the top of each band of modes may be too low.", "The remaining notes are on the crystal's structure and ground state.", "The Ru ions lie on a symmetry axis and, by a rough count from the net moment, may have their d level partly filled. Uniform strains that split it led to no clearly lower state, but no run started from a Jahn–Teller distortion that alternates from ion to ion. So r²SCAN+U could have missed a gap that needs such a distortion, or an order of the orbitals or charges.", "The crystal comes out as a metal with its U, which suits insulators: a U favours moments, and an order of charges or orbitals that would open a gap can be missed.", "The ground state leaves out spin–orbit coupling, which is strong on Ru, and can change or remove the moments, and with them the order and any gap."]}, "run_times": {"this_property": ["r²SCAN+U single point, 48 runs (spin-polarised): from 19 s (18 atoms, 384 k-points) to 3.2 min (36 atoms, 192 k-points) on 16 vCPUs (AMD EPYC), summing to 1.7 h.", "phonopy, phonon spectrum and thermal properties from given force constants (18 atoms): 3 s on 4 vCPUs (Intel Xeon).", "phonopy, phonon density of states from given force constants (18 atoms): 2 s on 4 vCPUs (Intel Xeon).", "phonopy, phonon dispersion from given force constants (18 atoms): 1 s on 4 vCPUs (Intel Xeon).", "Together these used 27 vCPU-hours."]}}